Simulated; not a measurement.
{"material": "amorphous Ta₆₁Si₈Te₃₁ oxide", "family": "optical oxide films and glasses", "design": {"base": "Ta", "second": "Te", "second_percent": 31, "third": "Si", "third_percent": 8, "fourth": null, "fourth_percent": 0}, "nominal_atomic_percent": {"O": 69.74, "Si": 2.42, "Ta": 18.46, "Te": 9.38}, "method": "The learned potential PET-MAD-S 1.6 cooled 6 melts of about 98 atoms (starting temperature 4100 to 4400 K) at 91 to 97 K/ps, with its pressure corrected to DFT's, to 45% of their starting temperature, and then to 300 K in a few ps. r²SCAN+rVV10 then relaxed each glass's atoms and volume at 0 K. Springs kept the hot anions from pairing. So fast a quench leaves more disorder than a real glass has, and the composition may really crystallise or unmix. VASP then calculated the cells in r²SCAN+rVV10 at one k-point, without spin. A cell counts as relaxed if no force is over 0.15 eV/Å. A learned potential proposes how the ions follow a strain or a field, and directions in which it slides are pinned. That can leave one cell's modulus a fifth too high. The moduli are Voigt's averages, an upper bound. Neighbours are counted within 1.32 times the cation's usual distance to its three nearest anions, and their means are over the cations. The mean bond length averages each kind of bond's median. The formation energy is from the elements' crystals and molecules, whose runs had their own cutoff and k-meshes, with no correction. The electrons' responses are plain r²SCAN's. The spectrum is of independent electrons on a finer mesh, with the empty bands raised by HSE06's shift. Tauc's line is fitted where α is 30,000 to 200,000 per cm, and no gap is given where it ends well below the cells' lowest transitions. The index is at 633 nm, from ε∞ in a finite field, with that spectrum's dispersion.", "check_against_measurements": {"summary": "Against measurements on dense films and bulk glasses of oxides and oxynitrides, this method's mean error, and its root-mean-square error in a change, were: density 1% low and 5% (45 cases); Young's modulus 18% low and 21% (29 cases); index 1% high and 3% (34 cases); dielectric constant κ 3% low and 37% (76 cases); Tauc gap 13% low and 23% (31 cases, and 1 with no value). Over amorphous materials of all sorts, they were 1% high and 2% for 50 bond lengths, and 1% high and 13% for 53 coordination numbers. No formation energy or thermal conductivity was compared.", "properties": {"density": {"bar": "met", "least_change_taken_as_resolved": "12%"}, "Young's modulus": {"bar": "missed, with an error in a change of 21% (23% among films), against a bar of 11% and 64% for predicting no change", "least_change_taken_as_resolved": "26%"}, "refractive index": {"bar": "missed, with an error in a change of 4.1% among films, against a bar of 3.5% and 19% for predicting no change", "least_change_taken_as_resolved": "7%"}, "dielectric constant κ": {"bar": "missed, with an error in a change of 37% (45% among films), against a bar of 15% and 90% for predicting no change", "least_change_taken_as_resolved": "57%"}, "Tauc gap": {"bar": "missed, with an error in a change of 23%, against a bar of 9% and 39% for predicting no change", "least_change_taken_as_resolved": "26%"}, "mean bond length": {"bar": "missed, with an error in a change of 2.7% among films, against a bar of 2% and 22% for predicting no change", "least_change_taken_as_resolved": "4%"}, "mean coordination number": {"bar": "missed, with an error in a change of 13% (15% among films), against a bar of 10% and 69% for predicting no change", "least_change_taken_as_resolved": "17%"}}}, "density_g_per_cm3": {"mean": 6.425, "standard_error": 0.164, "cells": 6}, "youngs_modulus_gpa": {"mean": 73.77, "standard_error": 5.716, "cells": 6}, "refractive_index": {"mean": 2.044, "standard_error": 0.029, "cells": 4}, "static_dielectric_constant": {"mean": 16.898, "standard_error": 0.918, "cells": 4}, "tauc_gap_ev": {"mean": 4.161, "standard_error": 0.059, "cells": 4}, "mean_coordination": {"mean": 5.062, "standard_error": 0.063, "cells": 6}, "mean_bond_length_angstrom": {"mean": 1.936, "standard_error": 0.008, "cells": 6}, "formation_energy_ev_per_atom": {"mean": -2.472, "standard_error": 0.011, "cells": 6}, "reuss_lower_bound_on_youngs_modulus_gpa": 65.623, "neighbours": {"O": {"Si": {"number": 0.14, "median_distance_angstrom": 1.628}, "Ta": {"number": 1.532, "median_distance_angstrom": 1.967}, "Te": {"number": 0.525, "median_distance_angstrom": 1.927}}, "Si": {"O": {"number": 4.071, "median_distance_angstrom": 1.628}}, "Ta": {"O": {"number": 5.787, "median_distance_angstrom": 1.967}}, "Te": {"O": {"number": 3.891, "median_distance_angstrom": 1.927}}}, "spectrum": {"note": "Near and below the gap it includes the defect states that so fast a quench leaves.", "photon_energy_ev": [3.2, 3.7, 4.2, 4.7, 5.2, 5.7, 6.2, 6.7, 7.2], "epsilon_2": [0.0, 0.001, 0.055, 0.497, 1.575, 3.298, 4.839, 5.324, 5.208]}, "notes_on_the_results": {"remarks": ["HSE06's highest filled and lowest empty levels at Γ, which may be a defect's, lie 4.10, 4.49, 3.87, 4.14 eV apart in the cells. It puts the six levels on each side of the gap 0.98 eV further apart, on average, than r²SCAN does.", "Tauc's line is fitted to the cells' mean r²SCAN spectrum of independent electrons, raised by that much, where α is 30,000 to 200,000 cm⁻¹. α first reaches 10,000 cm⁻¹ at 4.35 eV and 100,000 cm⁻¹ at 5.00 eV.", "The cells' own indices are 1.957, 2.074, 2.059, 2.082, and those cells' mean density is 6.313 g/cm³."]}, "run_times": ["melt and quench on the learned potential PET-MAD-S 1.6 (with VASP's single points, to correct its pressure), 6 runs (96 to 99 atoms): 4,066 to 9,352 s each on 4 vCPUs (AMD EPYC, Intel Xeon).", "r²SCAN+rVV10 relaxation in VASP, 6 runs (96 to 99 atoms): 430 to 2,447 s each on 16 vCPUs (AMD EPYC, Intel Xeon).", "r²SCAN response to a field in VASP, 4 runs (96 to 99 atoms): 2,905 to 3,627 s each on 16 vCPUs (AMD EPYC).", "r²SCAN response to a field in VASP (again, by damped steps, as the Born charges had missed their sum rule), 2 runs (96 to 99 atoms): 2,623 to 4,790 s each on 16 vCPUs (AMD EPYC, Intel Xeon).", "r²SCAN+rVV10 force constants in VASP, 4 runs (96 to 99 atoms): 517 to 729 s each on 16 vCPUs (AMD EPYC, Intel Xeon).", "r²SCAN+rVV10 elastic constants in VASP, 6 runs (96 to 99 atoms): 1,337 to 2,616 s each on 16 vCPUs (AMD EPYC, Intel Xeon).", "HSE06 levels in VASP, 4 runs (96 to 99 atoms): 247 to 307 s each on 16 vCPUs (AMD EPYC).", "r²SCAN optical spectrum in VASP, 4 runs (96 to 99 atoms): 807 to 936 s each on 16 vCPUs (AMD EPYC)."]}